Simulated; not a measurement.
{"formula": "ZrTi", "space_group": "Amm2", "property": "optical response and colour of a metal", "method": {"name": "r²SCAN", "program": "dft", "known_error": "In our tests on 21 metals, its reflectance near 633 nm missed the measured one by 4 percentage points in the median, but by 19 to 28 in copper, TiN and AuAl₂, and in an earlier test by 38 in VN."}, "notes": ["The spectrum is that of independent particles, without local fields or spin–orbit coupling. The free electrons' damping isn't calculated, but taken as 0.1 eV. The transitions between bands are smeared by 0.1 eV, and their lifetimes, which would smooth peaks and dips, are left out.", "A reflectance is a flat surface's at normal incidence, and the colour is that of its mirror reflection in daylight. They and ε are means over polarisations. The film is free-standing and has that mean ε, and the sunlight is AM1.5G. The sphere is far smaller than the wavelength, and a value for a range is a mean over photon energy.", "The lowest plasmon is taken as the first energy at which ε₁ rises through zero with an ε₂ under 2, or under 5 if that zero is sharp. The strongest peak of energy loss can lie far higher. Over 8 eV ε₁ often grazes zero, so the plasmon can be many eV wide, and another zero could have counted. Its energy hasn't been tested against measurement."], "structure": {"cell": {"a": 4.81, "b": 15.959, "c": 5.312}, "sites": [["Zr", "2a", 0, 0, 0], ["Zr", "4d", 0, 0.1936, 0.0351], ["Zr", "4e", 0.5, 0.1883, 0.6546], ["Ti", "2b", 0.5, 0, 0.6532], ["Ti", "4d", 0, 0.0911, 0.5006], ["Ti", "4e", 0.5, 0.0937, 0.1825]], "relaxed_in": "r²SCAN", "starting_structure": "a calculated one from the Open Quantum Materials Database"}, "values": {"unscreened_plasma_energy_of_free_electrons_eV": 2.38, "least_unscreened_plasma_energy_over_polarisations_eV": 2.12, "polarisation_of_plasmon_and_onset": "along a", "lowest_plasmon_eV": 9.49, "interband_onset_eV": null, "reflectance_percent": {"450 nm": 59, "550 nm": 59, "633 nm": 59, "650 nm": 60}, "permittivity_at_633_nm": {"ε1": -2.3, "ε2": 26}, "interband_ε2": {"0.5 eV": 91, "0.75 eV": 69, "1 eV": 55, "1.25 eV": 43, "1.5 eV": 34, "2 eV": 26, "3 eV": 16, "5 eV": 7.7}, "plasmonic_quality_−ε1/ε2_at_633_nm": 0.09, "colour_CIELAB": {"L*": 82, "a*": -1, "b*": 0, "C*": 1}, "sunlight_absorbed_by_an_opaque_piece_percent": 37, "daylight_through_a_10_nm_film_percent": 17, "width_of_hyperbolic_range_eV": 0.0, "absorption_of_a_small_sphere_in_water_um2_per_um3": {"400 to 700 nm": 13, "700 to 1350 nm": 3.7}, "mean_interband_ε2_from_800_to_2500_nm": 56}, "ground_state": {"method": "r²SCAN", "program": "dft", "energy_above_hull_meV_per_atom": 45, "magnetic_order": "none"}, "notes_on_the_results": {"notes": ["The free electrons' plasma energy is 2.38 eV (2.5 along a, 2.1 along b and 2.5 along c). The plasmon is given for light polarised along a, where the crystal conducts best. That polarisation's ε₁ first rises through zero at 0.30 eV, but with an ε₂ of 112 that is too damped to count as a plasmon. The lowest zero that is sharp, or has little loss, is the plasmon at 9.49 eV.", "For light polarised along a, the ε₂ of the transitions between bands is already over 1 at 0.3 eV, the lowest energy that is looked at, so no onset is given. A clear window, in which it stays under 1 just above the plasmon, is looked for only where the plasmon lies under 5 eV.", "At 633 nm, depending on the polarisation, it reflects 62% along a, 58% along b and 59% along c, a contrast of 5 points by the unrounded values.", "The absorption of a small sphere of it in water has no strong, clear peak between 0.5 and 5 eV, but rises to 64 μm² per μm³ by 5 eV. The sphere's plasmon needs ε₁ near −3.5 and a small ε₂.", "From 0.89 eV to 1.85 eV, ε₁ is negative for one polarisation and positive for another, and that is the widest of several such stretches. But to count as hyperbolic it has to be larger in size than ε₂ in both, and no such range is 0.05 eV wide. Within that stretch it comes nearest at 1.10 eV, where ε is −13 + 62i along a, 1.2 + 52i along b and 8.3 + 40i along c."]}, "run_times": {"this_property": ["r²SCAN single point with independent-particle optics (10 atoms, 288 k-points, 173 bands, k·p interpolation between the k-points): 2.8 min on 4 vCPUs (AMD EPYC)."]}}